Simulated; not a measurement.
{"formula": "SmZrF7", "space_group": "P2_1/c", "property": "effective masses", "method": {"name": "r²SCAN without spin–orbit coupling or phonons, as the bare bands' conductivity masses, averaged over each edge's carriers at 300 K", "program": "Our DFT code and BoltzTraP2 26.3.1"}, "notes": ["A carrier's mass is the harmonic mean over directions.", "The distance to the next band is the least at one k-point, among the states within 0.1 eV of the edge.", "A density-of-states mass gives the effective density of states at 300 K, and can lie under the conductivity mass where a band isn't parabolic.", "Real 4f levels, which are left out, can lie within the gap, and then take the place of a band edge.", "Values are capped at 50 mₑ. A heavier mass is only rough, and the interpolation's noise can make it far too light.", "Coordinates of k are in the reciprocal axes of the conventional cell.", "The remaining notes are on the crystal's structure and ground state.", "Sm is calculated as trivalent, with its 4f electrons held in the core, so their moment and levels are left out. Its PAW file is pslibrary's, regenerated with an added f projector that was set by agreement with VASP.", "Sm's empty 4f level may really lie below the conduction band, and narrow the gap.", "The gap in r²SCAN is usually too narrow, unless a real 4f level lies inside it."], "caution": "Some of these results are doubtful; see the notes after them.", "values": {"electron_mass_mₑ": 9.3, "electron_masses_by_direction_mₑ": {"along b": 5.2, "at 12° from c": 9.7, "at 12° from the normal to the bc plane": 39}, "electron_density_of_states_mass_mₑ": 11, "effective_density_of_conduction_states_at_300_K_per_cm3": 9.1e+20, "conduction_bottom_at": "zone-boundary point k = (0.5, 0, 0)", "distance_to_the_next_conduction_band_eV": 0.0, "hole_mass_mₑ": 28, "hole_masses_by_direction_mₑ": {"along b": 10, "at 2° from the normal to the ab plane": "over 50", "at 2° from a": "over 50"}, "hole_density_of_states_mass_mₑ": 19, "effective_density_of_valence_states_at_300_K_per_cm3": 2e+21, "valence_top_at": "Γ", "distance_to_the_next_valence_band_eV": 0.0}, "structure": {"cell": {"a": 9.145, "b": 5.727, "c": 12.311, "beta": 117.97}, "sites": [["Sm", "4e", 0.1862, 0.2423, 0.2663], ["Zr", "4e", 0.2731, 0.7451, 0.0441], ["F", "4e", 0.0253, 0.7391, 0.9428], ["F", "4e", 0.0339, 0.587, 0.733], ["F", "4e", 0.2554, 0.5418, 0.172], ["F", "4e", 0.2689, 0.02, 0.1444], ["F", "4e", 0.28, 0.0474, 0.4541], ["F", "4e", 0.2861, 0.5414, 0.4194], ["F", "4e", 0.4785, 0.2318, 0.3612]], "relaxed_in": "r²SCAN", "starting_structure": "a calculated one from the Materials Project"}, "ground_state": {"method": "r²SCAN", "program": "our DFT code", "energy_above_hull_meV_per_atom": 21, "magnetic_order_without_4f_moments": "none"}, "notes_on_the_results": {"notes": ["The valence band comes within 0.02 eV of its top at the zone-boundary point k = (0.5, 0, 0) too.", "Holes, whose edge lies at Γ: 10.1 mₑ along b, 180 at 2° from the normal to the ab plane and 550 at 2° from a, with a harmonic mean of 28.2. Their band comes within 0.02 eV of that edge at the zone-boundary point k = (0.5, 0, 0), where the gap counts as direct. Their density-of-states mass, with all bands and valleys, is 18.7 mₑ. At the edge's own wavevector, the next band lies 0.01 eV lower. Among the states within 0.1 eV of the edge, that vertical distance falls to zero."], "on_the_method": {"known_error": "We have no test on bands as narrow as its electrons' and holes', whose masses depend strongly on the functional, and whose real carriers often hop as small polarons."}}, "run_times": {"this_property": ["Our DFT code, r²SCAN single point with band energies, 6 runs (36 atoms, 24 k-points): from 13 s (bands at 2 k-points) to 2.2 min (bands at 320 k-points) on 16 vCPUs (AMD EPYC), summing to 5.2 min.", "BoltzTraP2, band interpolation and Boltzmann transport (36 atoms, 22 bands, 214 irreducible k-points): 7 s on 4 vCPUs (AMD EPYC).", "Together these used 83 vCPU-minutes."]}}